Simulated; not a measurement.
{"formula": "MgNiF5", "space_group": "P2_1/c", "property": "Bader charges", "method": {"name": "r²SCAN+U (U = 2.4 eV on Ni), with Bader's analysis of the density", "program": "our DFT code", "known_error": "In our tests on over 100 crystals, our DFT code's and VASP's mean charges of an element differed by 0.01 e in the median, and by about 0.3 e at most, in perchlorates, where our DFT code's match a calculation with all the electrons."}, "notes": ["Sites are numbered by element in the order of the structure's list, and are given only where an element's atoms differ by 0.05 e or more.", "A Bader charge is not an oxidation state: in a salt it's usually smaller, and in an alloy it also counts how the atoms share the space.", "Our own script averages the atoms' charges, and gives any maximum of the density on a bond between two like atoms of a non-metal or metalloid to those atoms.", "The remaining notes are on the crystal's structure and ground state.", "In our tests on five chlorides and bromides, the gap in r²SCAN with a U was up to 1.5 eV too narrow. We have tested no fluoride, whose gap may be several eV too narrow.", "r²SCAN+U can choose the wrong magnetic order, or give one to a crystal that really has none."], "values": {"mean_charges_e": {"Mg": 1.81, "Ni": 1.78, "F": -0.72}, "charges_of_unlike_sites_e": {"F1": -0.72, "F2": -0.73, "F3": -0.71, "F4": -0.77, "F5": -0.67}, "mean_basin_volumes_Å3": {"Mg": 4.7, "Ni": 7.1, "F": 13.4}}, "structure": {"cell": {"a": 4.872, "b": 9.286, "c": 7.429, "beta": 110.76}, "sites": [["Mg", "4e", 0.0326, 0.0141, 0.2338], ["Ni", "4e", 0.383, 0.2427, 0.625], ["F", "4e", 0.0711, 0.1243, 0.599], ["F", "4e", 0.1407, 0.1093, 1.0094], ["F", "4e", 0.3034, 0.6436, 0.3444], ["F", "4e", 0.3353, 0.1686, 0.3623], ["F", "4e", 0.3855, 0.5997, 0.7556]], "relaxed_in": "r²SCAN+U (U = 2.4 eV on Ni)", "starting_structure": "a calculated one from the Materials Project"}, "ground_state": {"method": "r²SCAN+U", "program": "our DFT code", "energy_above_hull_meV_per_atom": 44, "magnetic_order": "antiferromagnetic"}, "run_times": {"this_property": ["Our DFT code, r²SCAN+U single point with Bader charges (28 atoms, 120 k-points, spin-polarised): 1.9 min on 16 vCPUs (AMD EPYC)."]}}